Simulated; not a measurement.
{"formula": "Rb2NaRuF6", "space_group": "Fm-3m", "property": "band gap", "method": {"name": "HSE06, without phonons or spin–orbit coupling", "program": "dft", "known_error": "In our one test on a magnet of a 4d or 5d metal HSE06's gap was about 2 eV wider than the measured one, and in 44 magnetic insulators of 3d metals it missed by 0.7 eV on average."}, "notes": ["Whether the gap is direct is judged in the zone of the magnetic cell, which is twice as large as the crystal's primitive cell and folds its bands.", "Excitations within a partly filled d shell can absorb light far below this gap.", "An atomic sphere holds only a third to three quarters of a 4d or 5d ion's spin.", "The remaining notes are on the crystal's structure and ground state.", "r²SCAN can choose the wrong magnetic order, or give one to a crystal that really has none."], "caution": "The crystal's structure or ground state is in some doubt; see the notes after the results.", "structure": {"cell": {"a": 8.502}, "sites": [["Rb", "8c", 0.25, 0.25, 0.25], ["Na", "4a", 0, 0, 0], ["Ru", "4b", 0.5, 0.5, 0.5], ["F", "24e", 0.2642, 0, 0]], "relaxed_in": "r²SCAN", "starting_structure": "a calculated one from the Materials Project"}, "values": {"band_gap_eV": 2.7, "gap_type": "direct", "least_direct_gap_eV": 2.7, "sizes_of_the_largest_moments_within_atomic_spheres_μB": {"Ru": 0.65}}, "ground_state": {"method": "r²SCAN", "program": "dft", "energy_above_hull_meV_per_atom": 0, "band_gap_eV": 0.84, "magnetic_order": "antiferromagnetic", "kind_of_order_is_decided_in_this_method": false}, "notes_on_the_results": {"notes": ["The remaining notes are on the crystal's structure and ground state.", "The magnetic order is undecided, since the lowest states are too close to rank with confidence.", "A distortion to a lower symmetry strains the crystal by up to 1.1% and shifts atoms by up to 0.02 Å, which is averaged out in the structure that is given.", "The ground state leaves out spin–orbit coupling, which is strong on Ru, and can change or remove the moments, and with them the order and any gap."]}, "run_times": {"this_property": ["HSE06 single point with band energies (20 atoms, 32 k-points, bands at 3 k-points, spin-polarised): 59 s on 16 vCPUs (Intel Xeon)."]}}